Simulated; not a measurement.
{"formula": "Bi2TeSeI2", "space_group": "Pm", "property": "refractive index and optical absorption", "method": {"name": "r²SCAN+rVV10 by independent particles, moved to HSE06's gap, without excitons, local fields, phonons or spin–orbit coupling", "program": "dft", "known_error": "In our test on PbTe, whose gap spin–orbit coupling nearly closes, this method falsely made it a solar cell of 28% efficiency."}, "notes": ["Local fields would lower the index and the absorption most for light polarised perpendicular to its layers. In our tests on four layered semiconductors, that index less the one within the layers was 0.2 to 0.6 too high, so a large birefringence may be half the real one, and a small one many times too small or of the wrong sign. If p, d or f levels of Bi, Te and I form a band edge, spin–orbit coupling mixes them, which can shrink the spread between polarisations.", "The onsets share the error of HSE06's gap. In our tests on 56 compounds of Tl, Pb or Bi, HSE06 without spin–orbit coupling missed the measured gap by 0.5 eV on average, and was usually too wide.", "Coordinates of k are in the reciprocal axes of the conventional cell.", "The remaining notes are on the crystal's structure and ground state.", "Without spin–orbit coupling, the gap in r²SCAN+rVV10 of a compound of Pb, Bi or Po can be far wider than the real one, as it is in PbTe and Bi₂Te₃.", "With spin–orbit coupling a gap in r²SCAN+rVV10 is usually too narrow, so it needn't be nearer the real one than the gap without."], "caution": "Some of these results are doubtful; see the notes after them.", "structure": {"cell": {"a": 6.876, "b": 4.287, "c": 7.598, "beta": 90.78}, "sites": [["Bi", "1a", 0, 0, 0], ["Bi", "1b", 0.0327, 0.5, 0.4473], ["Te", "1a", 0.2937, 0, 0.2986], ["Se", "1b", 0.7816, 0.5, 0.1493], ["I", "1a", 0.7398, 0, 0.6328], ["I", "1b", 0.2891, 0.5, 0.8162]], "relaxed_in": "r²SCAN+rVV10", "starting_structure": "a calculated one from the Open Quantum Materials Database"}, "values": {"refractive_index_at_long_wavelengths": 3.14, "electronic_permittivity": 9.85, "refractive_index_at_589_nm": 3.88, "refractive_index_at_589_nm_by_polarisation": {"nearly perpendicular to the bc plane": 3.61, "at 8° from c": 4.0, "along b": 4.0}, "birefringence_at_long_wavelengths": 0.199, "birefringence_at_589_nm": 0.39, "abbe_number": null, "onset_of_direct_absorption_at_1_per_μm_eV": 2.11, "onset_above_band_gap_eV": 0.31, "onset_of_direct_absorption_at_10_per_μm_eV": 2.54, "direct_absorption_at_589_nm_per_μm": 0.89, "efficiency_of_an_ideal_solar_cell_0.5_μm_thick_by_direct_absorption_percent": 17.5}, "ground_state": {"method": "r²SCAN+rVV10", "program": "dft", "energy_above_hull_meV_per_atom": 12, "magnetic_order": "none"}, "notes_on_the_results": {"notes": ["Spin–orbit coupling takes much of HSE06's gap, so this spectrum, which lacks it, may be far from the real one.", "Every transition is moved up by 0.30 eV, which makes the least direct gap 2.00 eV, as in HSE06. The band gap in HSE06 is 1.80 eV, and without phonons nothing is absorbed between the two.", "The transition across r²SCAN+rVV10's least direct gap, at the zone-boundary point k = (0.5, 0, 0), is allowed: its Kane energy 2|p|²/m is 1.07 eV, as a mean over polarisations.", "Some polarisation reaches 1 per μm at 2.03 eV, and at 2.24 eV all of them do, a spread of 0.21 eV. The first polarisation lies at 38° from a and the last at 38° from a, 76° apart.", "Up to 9 eV, the mean ε₂, smoothed by 0.1 eV, has peaks of 21 at 3.9 eV and 5.3 at 8.4 eV.", "Light of 589 nm lies above the direct gap, so the index there is the real part of a complex one, which we haven't tested and which can change fast with the wavelength. The mean index rises by 0.8108 from 656 to 486 nm, for an Abbe number of 3.6, which doesn't count, since the crystal absorbs at or near those wavelengths.", "Sunlight (AM1.5G) offers 19.6 mA/cm² above the band gap of 1.80 eV, of which a film 500 nm thick on a mirror, with no reflection at its front, absorbs 12.7 by direct transitions. With only the radiative loss of a perfect absorber with that gap, a film's efficiency would be 17.5%.", "Spin–orbit coupling, which is left out, narrows the least direct gap by 1.08 eV, and may move the onsets by as much. The absorption at 589 nm could then be much stronger. A solar cell's efficiency could be far from this one."]}, "run_times": {"this_property": ["HSE06 single point with band energies (6 atoms, 48 k-points, bands at 7 k-points): 24 s on 16 vCPUs (Intel Xeon).", "r²SCAN+rVV10 single point with independent-particle optics (6 atoms, 80 k-points, 20-point k-mesh for the optics, 87 bands, k·p interpolation between the k-points): 67 s on 4 vCPUs (Intel Xeon).", "r²SCAN+rVV10 single point with independent-particle optics (6 atoms, 80 k-points, 1 k-point for the optics, 14 empty bands): 52 s on 4 vCPUs (Intel Xeon).", "Together these used 14 vCPU-minutes."]}}